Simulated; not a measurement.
{"fragment": "Al(C2H5)2", "formula": "AlC4H10", "face": "D0₂₃-ZrAl₃(110)", "about": "Part of a network of reactions for the thermal atomic layer deposition of ZrAl3 on itself. The slab was cut from the crystal at rev-vdW-DF2's lattice (a = 4.007, c = 17.296 Å), and is 8.6 Å thick, with its lowest 57% of atoms held and Al outermost. In rev-vdW-DF2 it had the lowest surface energy of 26 endings of 5 low-index faces that aren't polar, each in its smallest cell, at chemical potentials midway between those of the film's equilibria with its two neighbouring solids. In rev-vdW-DF2's tests of this slab with Cl, CO and an adatom, a finer k-mesh than the energies' moved an energy of adsorption by up to 0.03 eV (1.9%), a wider cell (where the site was the same) by 0.01 eV (0.7%), and more held layers by 0.05 eV (3.6%), where the percentages are of those energies' mean size. The film is taken to be this form of the crystal, though it may grow in another, or be amorphous.", "method": "Plane-wave PAW DFT. rev-vdW-DF2 made the structures and vibrations, from starts that learned potentials proposed, and r²SCAN+rVV10, optB88-vdW and RPBE are single points on those structures. optB88-vdW is close kin to rev-vdW-DF2, so their agreement shows little, and RPBE has no dispersion, so it binds large fragments too weakly. A star marks what is adsorbed. Each fragment is alone in its cell on a clean face, where a film that grows is crowded and rough. Energies are electronic, with no zero-point energy unless they say so. The slab is Al66Zr18, with its lowest 48 atoms held, in a cell of 1.47 nm² by 27.5 Å, with a dipole correction. Its k-mesh is 2×2 shifted for structures and 3×3 shifted for energies, which are extrapolated from a Gaussian smearing of 0.2 eV. Each energy had a search for lower electronic states. rev-vdW-DF2's also tested for a magnet, and the other methods have spin only where it found one. Free molecules and solids were relaxed in rev-vdW-DF2 too, in cells and meshes of their own, and each method has one cutoff for them and the slab. Atoms count as bonded within 1.22 times the sum of their covalent radii plus 0.1 Å, and hollows of different stacking aren't told apart. Wavenumbers are with the slab held still, so by the reduced mass the stretch of a bond to one of its atoms is too low, by up to about half where that atom is much the lighter.", "search": "The learned potential PET-MAD relaxed 112 starts, which were made by docking it at random sites. It then tried 96 changes to the lowest. Another learned potential relaxed 144 more starts. DFT relaxed 5 of the proposed structures.", "known_errors": ["Against 9 binding energies of H, O and small molecules on Ru, Rh and Ir, derived from measurements, the mean absolute error was 0.33 eV (29% of the mean size) in rev-vdW-DF2, 0.49 (43%) in r²SCAN+rVV10, 0.33 (29%) in optB88-vdW and 0.29 (25%) in RPBE. In rev-vdW-DF2, all of them were too strong. RPBE's error is mostly that of NH₃ and two alkanes, which it binds too weakly or not at all. In rev-vdW-DF2, 7 differences between them of over 0.2 eV (0.61 on average) were 25% off, and 100% had the right sign. So rev-vdW-DF2 missed our pass mark (0.2 eV and 25%, with differences under 50% off and 85% right in sign). Trends between faces are barely tested. No measured case had a halogen, a precursor or a large ligand, or was on Mo or a compound.", "In all 26 whole reactions that were checked against tabulated enthalpies (of metal halides, carbonyls and RuO₄), all four methods put the way from the gaseous precursor to the film too far uphill, by a mean 1.6 to 1.9 eV a molecule (47% to 57% of the mean size). Their spread doesn't show this error, and how it's shared among the steps is unknown.", "A random 75 early fragments were searched again, about three times as hard and from another seed. In rev-vdW-DF2 that found a state over 0.1 eV lower (3% of a mean formation energy) in 6 of them, by at most 0.8 eV. The larger ones among them had had about 50 to 65 starts on PET-MAD, where later ones have 112."], "first_starts_that_became_something_else_on_PET-MAD": {"Al(C2H5)* + C2H5*": 9}, "run_times": ["a search for a fragment's poses with the learned potential PET-MAD (99 atoms): 1,003 s on 16 vCPUs (AMD EPYC).", "relaxations with a learned potential, and not DFT (99 atoms): 42 s on one shared H100.", "rev-vdW-DF2 relaxation of a slab, 6 runs (84 to 99 atoms): 34 to 1,169 s each on 16 vCPUs (AMD EPYC, Intel Xeon).", "rev-vdW-DF2 single point on a slab, with a search for lower electronic states, 2 runs (84 atoms): 20 to 343 s each on 16 vCPUs (AMD EPYC).", "r²SCAN+rVV10 single point on a slab, with a search for lower electronic states (84 atoms): 112 s on 16 vCPUs (AMD EPYC).", "optB88-vdW single point on a slab, with a search for lower electronic states (84 atoms): 71 s on 16 vCPUs (AMD EPYC).", "RPBE single point on a slab, with a search for lower electronic states (84 atoms): 30 s on 16 vCPUs (AMD EPYC)."]}